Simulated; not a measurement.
{"formula": "NaMnP2O7", "space_group": "P2_1", "property": "magnetic ground state among collinear orders", "method": {"name": "r²SCAN+U (U = 1.7 eV on Mn)", "program": "dft", "known_error": "On oxides and halides with a U in our tests, it told rightly whether a magnet has a net moment or is an antiferromagnet in 158 of 184, missed measured ordered moments by 0.3 μB on average, and gave an order to 10 of 11 that really have none. Its competing phases and elements may have used any of our builds. Put on one zero, their energies agreed within 0.13 meV per atom in nine of ten, but about one magnetic run in fifty ended in another state."}, "notes": ["The moments are spins alone, and a site's is that within a sphere whose radius is about 0.4 of its atom's shortest bond.", "In our tests on oxides, the gap in r²SCAN with a U missed measured ones by 0.5 eV on average, and was about as often too wide as too narrow."], "caution": "Some of these results are doubtful; see the notes after them.", "values": {"magnetic_order": "ferromagnetic", "kind_of_order_is_decided_in_this_method": true, "net_moment_μB_per_formula_unit": 4.0, "magnetisation_T": 0.35, "site_moments_μB": {"Mn": 3.39}, "list_of_orders": [{"order": "parallel spins", "energy_meV_per_magnetic_atom": 0}, {"order": "spins opposed in half of the Mn–Mn pairs at 4.74 Å, half at 5.26 Å and half at 5.69 Å", "energy_meV_per_magnetic_atom": 1.4}, {"order": "spins opposed in all of the Mn–Mn pairs at 4.74 Å, all at 5.26 Å and all at 5.69 Å", "energy_meV_per_magnetic_atom": 2.5}, {"order": "spins opposed in all of the Mn–Mn pairs at 4.74 Å, all at 5.26 Å and none at 5.69 Å", "energy_meV_per_magnetic_atom": 2.8}]}, "structure": {"cell": {"a": 4.744, "b": 8.209, "c": 7.227, "beta": 109.67}, "sites": [["Na", "2a", 0.01, 0, 0.2465], ["Mn", "2a", 0.0101, 0.4201, 0.2293], ["P", "2a", 0.4036, 0.2275, 0.0149], ["P", "2a", 0.403, 0.1456, 0.6181], ["O", "2a", 0.2228, 0.3695, 0.0519], ["O", "2a", 0.215, 0.9912, 0.6076], ["O", "2a", 0.2647, 0.6062, 0.3255], ["O", "2a", 0.2633, 0.7377, 0.8661], ["O", "2a", 0.2802, 0.0612, 0.0271], ["O", "2a", 0.2882, 0.2411, 0.4313], ["O", "2a", 0.3652, 0.2632, 0.7866]], "relaxed_in": "r²SCAN+U (U = 1.7 eV on Mn)", "starting_structure": "a calculated one from the Open Quantum Materials Database"}, "ground_state": {"method": "r²SCAN+U", "program": "dft", "energy_above_hull_meV_per_atom": 0}, "notes_on_the_results": {"notes": ["By their coarse meshes of k-points, the list's energies can be several meV off.", "This is the lowest state found from 13 collinear starts. The list's distances and energies, per Mn, are from rougher runs with fewer k-points, on the structure relaxed from parallel spins. With the full k-points, and relaxed only where that promised a gain, the best other state of short period (spins opposed in all of the pairs at 4.74 Å, all at 5.26 Å and all at 5.69 Å) lies 2.6 meV per Mn higher. An order that turns over less often, as with two layers up and two down, or unevenly, as with one spin in four, lies closer to parallel spins, at +1.4 meV per Mn with the full k-points, but isn't counted as the best other state. The list leaves out further states, from +3.6 up.", "The electrons with a U may settle in several states, and this is the lowest that a search found in this cell."]}}